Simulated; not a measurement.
{"formula": "K3HSe2O8", "space_group": "C2/c", "property": "Seebeck coefficient against doping and temperature", "of": {"carriers": "electrons"}, "method": {"name": "Boltzmann equation at a constant relaxation time, on r²SCAN's bands with spin–orbit coupling", "program": "The DFT code and BoltzTraP2 26.3.1", "known_error": "In our only tests with gaps over 1 eV in r²SCAN, on three oxides and TiCoSb, whose gaps reach 2.2 eV, it fell short of all 14 measured coefficients, typically by a third. Our checks add no k-points between the lines that a note describes, so a value can occasionally be off by several times what they show, above all where many bands cross near an edge, as in a supercell."}, "notes": ["Each mass is that of one parabolic band with as many electrons and the same conductivity or Seebeck coefficient.", "The values without an axis are for grains of all orientations side by side. In so low a symmetry the axes are the conductivity's principal ones, which are found anew at each doping and temperature.", "While one sign of carrier conducts, the coefficient depends on how the relaxation time changes with energy, and not on its length. The second set of values has scattering in proportion to the density of states, which in doped crystals missed measurements by more, nearly always falling short, and sometimes had the wrong sign.", "The highest power factor is sought among the dopings of 10¹⁷ to 10²¹ per cm³ that give the coefficient the carriers' own sign, and leave the Fermi level within 0.5 eV of the gap.", "Doping only moves the Fermi level in the static crystal's bands, which is crude at 10²¹ per cm³. Phonon drag and polarons are left out, and whether the crystal can be so doped or so heated isn't calculated.", "The remaining notes are on the crystal's structure and ground state.", "The gap in r²SCAN is typically 20 to 30% too narrow, by our tests."], "structure": {"cell": {"a": 14.928, "b": 5.904, "c": 10.088, "beta": 103.78}, "sites": [["K", "4e", 0, 0.2391, 0.25], ["K", "8f", 0.1947, 0.2662, 0.6518], ["H", "4a", 0, 0, 0], ["Se", "8f", 0.1166, 0.2293, 0.9612], ["O", "8f", 0.0015, 0.1739, 0.9364], ["O", "8f", 0.1287, 0.4624, 0.8808], ["O", "8f", 0.155, 0.2506, 0.1267], ["O", "8f", 0.1592, 0.0082, 0.9001]], "relaxed_in": "r²SCAN", "starting_structure": "a measured one from the Crystallography Open Database"}, "values": {"net_doping_per_cm3": [1e+18, 1e+19, 1e+20, 1e+21], "seebeck_coefficient_microvolt_per_K": {"300 K": [-428, -235, -81, null], "600 K": [-519, -323, -144, null], "900 K": [-573, -375, -188, -53]}, "seebeck_coefficient_with_scattering_by_density_of_states_microvolt_per_K": {"300 K": [-382, -192, -52, null], "600 K": [-469, -274, -101, null], "900 K": [-520, -323, -139, -12]}, "seebeck_coefficient_by_axis_microvolt_per_K": {"best conducting": {"300 K": [-428, -235, -82, null], "600 K": [-519, -323, -144, null], "900 K": [-574, -376, -189, -59]}, "second": {"300 K": [-428, -236, -81, null], "600 K": [-519, -323, -144, null], "900 K": [-573, -376, -188, null]}, "third": {"300 K": [-428, -235, -81, null], "600 K": [-518, -322, -142, null], "900 K": [-571, -374, -186, -46]}}, "conductivity_over_relaxation_time_1e18_per_ohm_m_s": {"300 K": [0.046, 0.45, 4.3, null], "600 K": [0.044, 0.44, 4.2, null], "900 K": [0.042, 0.41, 4.0, 30]}, "conductivity_over_relaxation_time_by_axis_1e18_per_ohm_m_s": {"best conducting": {"300 K": [0.048, 0.48, 4.6, null], "600 K": [0.046, 0.46, 4.4, null], "900 K": [0.044, 0.44, 4.3, 33]}, "second": {"300 K": [0.047, 0.47, 4.5, null], "600 K": [0.045, 0.45, 4.3, null], "900 K": [0.043, 0.43, 4.2, 31]}, "third": {"300 K": [0.041, 0.41, 3.9, null], "600 K": [0.04, 0.39, 3.8, null], "900 K": [0.037, 0.37, 3.6, 26]}}, "fermi_level_above_the_conduction_band_bottom_eV": {"300 K": [-0.06, 0.0, 0.12, null], "600 K": [-0.18, -0.06, 0.1, null], "900 K": [-0.32, -0.14, 0.07, 0.49]}, "conductivity_mass_in_electron_masses": {"300 K": [0.62, 0.62, 0.65, null], "600 K": [0.65, 0.65, 0.67, null], "900 K": [0.68, 0.68, 0.7, 0.93]}, "seebeck_mass_in_electron_masses": {"300 K": [0.6, 0.6, 0.61, null], "600 K": [0.61, 0.61, 0.62, null], "900 K": [0.62, 0.62, 0.62, 0.59]}, "highest_power_factor_over_relaxation_time_1e10_W_per_m_K2_s": {"300 K": 3.2, "600 K": 8.6, "900 K": 15}, "doping_at_that_power_factor_per_cm3": {"300 K": 4e+19, "600 K": 1e+20, "900 K": 2e+20}, "seebeck_coefficient_at_that_power_factor_microvolt_per_K": {"300 K": -131, "600 K": -136, "900 K": -142}, "gap_of_these_bands_eV": 4.65}, "ground_state": {"method": "r²SCAN", "program": "dft", "energy_above_hull_meV_per_atom": 0, "magnetic_order": "none"}, "notes_on_the_results": {"notes": ["The bands have a gap of 4.65 eV, against a gap of 4.65 eV without spin–orbit coupling.", "Within 0.3 eV of their bottom, the conduction bands have minima at Γ (one valley).", "The sums count the calculated bands' states within 1.2 eV of the band edges, with BoltzTraP2's limit on the Fermi function's argument (fd._FD_XMAX) set to 60. For the second set, our script finds the mean squared velocity at each energy in bins of 0.005 meV, on up to eight randomly shifted k-meshes.", "BoltzTraP2 interpolated the bands from 469 k-points that symmetry leaves distinct, and misses further points near the edges by about 1 meV. The crystal's lattice planes lie up to 9.8 Å apart, so each k-point near a band edge was put on a line of 16 across the zone, at right angles to those planes. As a check, the sums were repeated with lines of half as many, and with a Fourier series that is smoother from one line to the next, each time with other random shifts. That changes the given tables of Seebeck coefficients and conductivities by 4% or less, with a coefficient's size taken as at least 86 μV/K and at most 500. Any that it changes by over 5%, or doesn't give, is null, as is an axis's coefficient wherever its conductivity is. So is any mass or power factor that rests on one, or itself changes by over 10%, or whose best doping isn't settled.", "A Seebeck coefficient is also null where the Fermi level would lie over 0.5 eV beyond the gap, which wasn't calculated."]}, "run_times": {"this_property": ["r²SCAN+SOC single point with band energies, 3 runs (28 atoms, 24 k-points): from 20 s (bands at 5 k-points) to 86 s (bands at 71 k-points) on 16 vCPUs (Intel Xeon), summing to 2.4 min.", "r²SCAN+SOC single point with band energies, 3 runs (28 atoms, 24 k-points): from 97 s (bands at 131 k-points) to 6.5 min (bands at 130 k-points) on 16 vCPUs (Intel Xeon), summing to 12 min.", "BoltzTraP2, band interpolation and Boltzmann transport, 3 runs (28 atoms, 20 bands): from 24 s to 29 s (both of those: 469 irreducible k-points) on 4 vCPUs (AMD EPYC), summing to 77 s.", "BoltzTraP2, band interpolation and search for valleys (28 atoms, 20 bands, 83 irreducible k-points): 2 s on 4 vCPUs (AMD EPYC).", "Together these used 3.9 vCPU-hours."]}}